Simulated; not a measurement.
{"formula": "Sr11AlSb9", "space_group": "Iba2", "property": "Mössbauer parameters", "of": {"nucleus": "121Sb"}, "method": {"name": "r²SCAN+rVV10", "program": "dft", "known_error": "In our tests its isomer shifts missed 16 measured ones by 0.5 mm/s on average, and its quadrupole couplings missed 83 measured ones of various elements, three of them Sb's, by 10% in the median."}, "notes": ["The parameters are for atoms at rest. Velocities are for the γ ray of 37.13 keV. The coupling is eQVzz, for the ground level's tabulated quadrupole moment Q of −543 mb (Stone, IAEA, INDC(NDS)-0833, 2021). A site's number counts its element's sites in the structure's order.", "The isomer shift is against InSb, from the density at the nucleus by a straight line that is fitted to the measured shifts of 16 sites. In our tests that line put InSb itself at +0.47 mm/s, and not at zero. How well it ranks similar crystals hasn't been tested.", "Spin–orbit coupling is left out, which can move the gradients at and beside Sb. In our tests it moved some heavy elements' by next to nothing, and Bi's in Bi₂Se₃ by over half.", "The remaining notes are on the crystal's structure and ground state.", "The gap in r²SCAN+rVV10 is typically 20 to 30% too narrow, by our tests.", "With spin–orbit coupling a gap in r²SCAN+rVV10 is usually too narrow, so it needn't be nearer the real one than the gap without."], "caution": "The crystal's structure or ground state is in some doubt; see the notes after the results.", "structure": {"cell": {"a": 12.377, "b": 13.069, "c": 17.568}, "sites": [["Sr", "4a", 0, 0, 0], ["Sr", "8c", 0.0731, 0.2761, 0.0221], ["Sr", "8c", 0.094, 0.2732, 0.3397], ["Sr", "8c", 0.1577, 0.1734, 0.6806], ["Sr", "8c", 0.185, 0.4414, 0.8112], ["Sr", "8c", 0.1838, 0.4471, 0.5542], ["Al", "4a", 0, 0, 0.283], ["Sb", "4b", 0, 0.5, 0.4305], ["Sb", "8c", 0.0337, 0.3952, 0.1838], ["Sb", "8c", 0.1249, 0.1115, 0.1807], ["Sb", "8c", 0.138, 0.1313, 0.8655], ["Sb", "8c", 0.1775, 0.1788, 0.4993]], "relaxed_in": "r²SCAN+rVV10", "starting_structure": "a guess, made by putting other elements into another crystal's structure, and relaxing or resizing it with learned potentials"}, "values": {"sites": {"Sb1": {"isomer_shift_mm_per_s": 1.59, "quadrupole_coupling_mm_per_s": -4.53, "Vzz_1e21_V_per_m2": 10.3, "asymmetry": 0.03, "Vzz_axis": "at 80° to its shortest bond (to Sr)"}, "Sb2": {"isomer_shift_mm_per_s": 0.45, "quadrupole_coupling_mm_per_s": -15.22, "Vzz_1e21_V_per_m2": 34.7, "asymmetry": 0.58, "Vzz_axis": "towards a neighbouring Sb"}, "Sb3": {"isomer_shift_mm_per_s": 1.08, "quadrupole_coupling_mm_per_s": -5.95, "Vzz_1e21_V_per_m2": 13.6, "asymmetry": 0.51, "Vzz_axis": "towards a neighbouring Al"}, "Sb4": {"isomer_shift_mm_per_s": 0.85, "quadrupole_coupling_mm_per_s": -9.77, "Vzz_1e21_V_per_m2": 22.3, "asymmetry": 0.32, "Vzz_axis": "towards a neighbouring Al"}, "Sb5": {"isomer_shift_mm_per_s": 1.35, "quadrupole_coupling_mm_per_s": -4.04, "Vzz_1e21_V_per_m2": 9.22, "asymmetry": 0.68, "Vzz_axis": "at 84° to its shortest bond (to Sr)"}}, "mean_isomer_shift_mm_per_s": 1.0}, "ground_state": {"method": "r²SCAN+rVV10", "program": "dft", "energy_above_hull_meV_per_atom": 0, "magnetic_order": "none"}, "notes_on_the_results": {"notes": ["By Löwdin's projections, Sb2's valence shell holds 1.52 s and 3.75 p electrons, of which the p orbital along the axis of Vzz holds 0.97 electrons, and the two across it 1.39 each on average; Sb3's valence shell holds 1.48 s and 3.90 p electrons, of which the p orbital along the axis of Vzz holds 1.16 electrons, and the two across it 1.37 each on average; Sb4's valence shell holds 1.49 s and 3.85 p electrons, of which the p orbital along the axis of Vzz holds 1.10 electrons, and the two across it 1.38 each on average. These counts move charge from anions to cations, so they compare only between sites with like neighbours, and to about 0.03 electron. In our tests such counts followed large changes of a gradient, but not always those of about 10%. In a few test crystals an s electron was worth about −19 mm/s of shift, and a p electron +1.", "The remaining notes are on the crystal's structure and ground state.", "The ground state's band edges weren't searched for again with spin–orbit coupling, so its gap with that may be too wide."]}, "run_times": {"this_property": ["r²SCAN+rVV10 single point with electric field gradients (42 atoms, 3×3×3 k-mesh): 61 s on 16 vCPUs (Intel Xeon).", "r²SCAN+rVV10 single point (42 atoms, 3×3×3 k-mesh): 97 s on 16 vCPUs (Intel Xeon).", "Together these used 42 vCPU-minutes."]}}